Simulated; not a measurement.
{"material": "NbPtSi on Ge(001)", "family": "metallic compounds on silicon and germanium", "design": {"semiconductor": "Ge", "face": "(001)", "contact": "NbPtSi"}, "name": "NbPtSi on Ge(001)", "semiconductor": "Ge", "semiconductor_face": "(001)", "contact": "NbPtSi", "contact_structure": "relaxed from COD 1522281", "contact_space_group": "Pnma", "spin": "none, so any magnetic order is left out", "terminating_element": null, "segregated_element": null, "method": "Periodic cells of alternating semiconductor and contact, each with two interfaces and its own orientation of the contact, which takes the strain. The learned potential PET-MAD chose each cell's endings and arrangement. Our DFT code then relaxed all but the semiconductor's middle in r²SCAN (PAW, 480 eV). A barrier joins r²SCAN's Fermi level to the bulk's HSE06 band edges through the electrostatic potential in that middle, with spin–orbit coupling in the valence edge. It and the interface energy are means of the cell's two interfaces. The interface energy is against the bulk semiconductor and the strained contact, whose strain energy is the learned potential's, at the chemical potentials given, and against the pure element for any added atoms. A relaxation has settled once its forces are under 0.12 eV/Å and the next step promises under 0.03 eV, or once they are under 0.35 eV/Å and two steps have gained under 0.03 eV.", "check_against_measurements": {"summary": "This method failed its comparison with measurements on such contacts. Against published barriers of 12 compound contacts on Si and Ge, half of them sputtered nitrides and most with one reading, it was 0.30 eV off (root mean square). The difference between two contacts was 0.36 eV off, which is worse than the 0.26 eV of predicting none, and had the right sign in only 7 of 18 pairs that differ by 0.2 eV or more. Three of the nitrides, including the worst miss, had an amorphous layer at the interface, which the calculation lacks, but it fails without them too. SiGe and interface energies are unchecked. So these values are this method's, and aren't known to be a real contact's.", "properties": {}}, "known_limit": "In the comparison with measurements, six of the seven contacts on Ge whose electron barriers were calculated under 0.35 eV measure 0.49 to 0.60 eV. So a low calculated electron barrier on Ge, or a high one for holes, is probably not a real contact's.", "notes": ["every interface is clean and at 0 K; the search lets the outer 3 to 4 Å of each crystal mix, which for a reactive metal can take up most or all of the contact, as that may be only 11 Å thick", "the search is short and can miss the lowest arrangement, and the barriers have no image lowering or band bending", "the k-mesh is shifted to leave out the zone's centre, so states at a band's very edge aren't sampled; a negative barrier means that the Fermi level lies in the band, and its size is rough", "VASP supplied the band edges' small steps from the k-mesh to the true extrema, and the spin–orbit shift"], "caution": "Some of these results are doubtful; see the notes after them.", "electron_barrier_eV": 0.57, "hole_barrier_eV": 0.09, "hse06_band_gap_eV": 0.65, "interface_energy_J_per_m2": 1.31, "values_are": "means over the cells", "cells_without_a_result": 0, "barrier_standard_error_eV": 0.14, "barrier_standard_error_is": "from the difference between a cell's two interfaces", "chemical_potentials_against_the_elements_eV": {"Ge": 0.0, "Nb": -0.86, "Pt": -0.86, "Si": -0.86}, "cells": [{"contact_face": "(001)", "contact_strains_percent": [5.1, -6.9], "area_angstrom2": 96.6, "formula": "Ge101Nb34Pt38Si35", "electron_barrier_eV": 0.64, "hole_barrier_eV": 0.02, "interface_energy_J_per_m2": 1.29, "rough_electron_barriers_at_the_semiconductors_upper_and_lower_faces_from_the_field_in_its_middle_eV": [0.79, 0.48], "k_mesh": [4, 2, 1], "largest_force_eV_per_angstrom": 0.1, "relaxation_settled": true, "thickest_mixed_layer_angstrom": 1.2, "contact_atoms": 107, "contact_atoms_over_3.6_angstrom_from_the_semiconductors": 81, "structure_from_the_learned_potential": {"lattice_angstrom": [[8.027, 0.0, 0.0], [0.0, 12.04, 0.0], [-2.03, 0.369, 41.324]], "species": ["Nb", "Nb", "Nb", "Nb", "Si", "Si", "Si", "Si", "Pt", "Pt", "Pt", "Pt", "Pt", "Pt", "Pt", "Pt", "Si", "Si", "Si", "Si", "Nb", "Nb", "Ge", "Ge", "Ge", "Ge", "Ge", "Ge", "Ge", "Ge", "Ge", "Ge", "Ge", "Ge", "Ge", "Ge", "Ge", "Ge", "Ge", "Ge", "Ge", "Ge", "Ge", "Ge", "Ge", "Ge", "Ge", "Ge", "Ge", "Ge", "Ge", "Ge", "Ge", "Ge", "Ge", "Ge", "Ge", "Ge", "Ge", "Ge", "Ge", "Ge", "Ge", "Ge", "Ge", "Ge", "Ge", "Ge", "Ge", "Ge", "Ge", "Ge", "Ge", "Ge", "Ge", "Ge", "Ge", "Ge", "Ge", "Ge", "Ge", "Ge", "Ge", "Ge", "Ge", "Ge", "Ge", "Ge", "Ge", "Ge", "Ge", "Ge", "Ge", "Ge", "Ge", "Ge", "Ge", "Ge", "Ge", "Ge", "Ge", "Ge", "Ge", "Ge", "Ge", "Ge", "Ge", "Ge", "Ge", "Ge", "Ge", "Ge", "Ge", "Ge", "Ge", "Ge", "Ge", "Ge", "Ge", "Ge", "Ge", "Ge", "Pt", "Pt", "Pt", "Pt", "Pt", "Pt", "Ge", "Si", "Si", "Si", "Nb", "Nb", "Nb", "Nb", "Nb", "Nb", "Nb", "Nb", "Si", "Si", "Si", "Si", "Pt", "Pt", "Pt", "Pt", "Pt", "Pt", "Pt", "Pt", "Si", "Si", "Si", "Si", "Nb", "Nb", "Nb", "Nb", "Nb", "Nb", "Nb", "Nb", "Si", "Si", "Si", "Si", "Pt", "Pt", "Pt", "Pt", "Pt", "Pt", "Pt", "Pt", "Si", "Si", "Si", "Si", "Nb", "Nb", "Nb", "Nb", "Nb", "Nb", "Nb", "Nb", "Si", "Si", "Si", "Si", "Pt", "Pt", "Pt", "Pt", "Pt", "Pt", "Pt", "Pt", "Si", "Si", "Si", "Si", "Nb", "Nb", "Nb", "Nb"], "cartesian_positions_angstrom": [[0.154, 10.656, -15.63], [3.87, 10.657, -15.632], [4.176, 4.621, -15.499], [7.874, 4.626, -15.502], [6.027, 2.718, -15.148], [2.014, 8.804, -15.13], [6.029, 9.113, -14.91], [2.016, 3.034, -14.839], [2.014, 0.623, -14.669], [6.026, 6.678, -14.633], [2.012, 6.404, -14.608], [6.026, 0.294, -14.61], [4.077, 2.316, -13.702], [7.98, 2.325, -13.705], [4.023, 8.472, -13.699], [8.034, 8.47, -13.7], [4.024, 6.118, -13.337], [8.03, 6.116, -13.335], [4.029, 11.976, -13.336], [8.028, 11.987, -13.337], [6.02, 4.282, -13.12], [2.01, 10.35, -13.084], [4.144, 9.9, -11.651], [7.906, 9.905, -11.654], [4.059, 2.717, -11.296], [8.002, 2.72, -11.297], [4.098, 5.27, -11.092], [7.957, 5.269, -11.09], [2.013, 10.042, -10.18], [6.027, 10.074, -10.096], [2.015, 2.173, -9.982], [6.03, 2.154, -9.919], [2.014, 5.876, -9.915], [6.026, 5.924, -9.754], [2.011, 0.033, -8.713], [2.012, 8.035, -8.69], [6.025, 0.046, -8.641], [6.026, 8.082, -8.592], [2.014, 3.993, -8.352], [6.027, 3.979, -8.293], [0.024, 12.037, -7.2], [3.997, 12.036, -7.201], [3.994, 8.05, -7.176], [0.028, 8.05, -7.176], [8.046, 4.006, -6.965], [4.006, 4.005, -6.964], [4.009, 1.955, -5.665], [4.01, 6.067, -5.67], [4.005, 10.046, -5.716], [0.006, 1.956, -5.666], [0.006, 6.067, -5.67], [0.01, 10.047, -5.716], [6.02, 10.033, -4.257], [6.02, 2.007, -4.257], [6.02, 6.02, -4.257], [2.007, 10.033, -4.257], [2.007, 2.007, -4.257], [2.007, 6.02, -4.257], [6.02, 12.04, -2.838], [6.02, 4.013, -2.838], [6.02, 8.027, -2.838], [2.007, 12.04, -2.838], [2.007, 4.013, -2.838], [2.007, 8.027, -2.838], [0.0, 8.027, -1.419], [0.0, 0.0, -1.419], [0.0, 4.013, -1.419], [4.013, 8.027, -1.419], [4.013, 0.0, -1.419], [4.013, 4.013, -1.419], [0.0, 10.033, 0.0], [0.0, 2.007, 0.0], [0.0, 6.02, 0.0], [4.013, 10.033, 0.0], [4.013, 2.007, 0.0], [4.013, 6.02, 0.0], [2.007, 6.02, 1.419], [2.007, 10.033, 1.419], [2.007, 2.007, 1.419], [6.02, 6.02, 1.419], [6.02, 10.033, 1.419], [6.02, 2.007, 1.419], [2.007, 8.027, 2.838], [2.007, 12.04, 2.838], [2.007, 4.013, 2.838], [6.02, 8.027, 2.838], [6.02, 12.04, 2.838], [6.02, 4.013, 2.838], [4.013, 4.013, 4.257], [4.013, 8.027, 4.257], [4.013, 0.0, 4.257], [8.027, 4.013, 4.257], [8.027, 8.027, 4.257], [8.027, 0.0, 4.257], [4.009, 6.004, 5.601], [4.011, 10.063, 5.708], [4.013, 2.004, 5.798], [8.021, 6.015, 5.552], [8.021, 10.044, 5.684], [8.023, 1.994, 5.8], [1.963, 5.983, 6.918], [6.052, 5.981, 6.919], [1.983, 10.106, 7.134], [6.033, 10.1, 7.14], [2.005, 1.983, 7.326], [6.017, 1.982, 7.334], [2.022, 7.957, 8.293], [6.001, 7.95, 8.304], [1.929, 4.177, 8.557], [6.106, 4.181, 8.565], [1.976, 11.956, 8.82], [6.029, 11.948, 8.829], [4.006, 7.414, 9.607], [4.014, 4.851, 9.656], [0.004, 7.769, 9.626], [3.994, 11.462, 10.201], [0.014, 4.578, 10.161], [8.018, 12.056, 10.427], [3.975, 9.108, 11.343], [8.0, 9.457, 11.342], [8.003, 2.43, 11.462], [3.995, 3.392, 11.572], [0.071, 6.56, 11.786], [3.998, 0.936, 12.101], [1.929, 8.727, 12.762], [6.02, 8.832, 12.765], [1.981, 2.779, 12.89], [6.002, 2.769, 12.898], [5.89, 6.361, 12.984], [2.077, 6.361, 13.092], [1.903, 0.41, 13.116], [6.077, 0.388, 13.117], [8.021, 10.832, 13.515], [3.931, 10.601, 13.585], [8.006, 4.545, 13.685], [3.979, 4.76, 13.811], [7.974, 7.645, 14.583], [3.986, 7.682, 14.627], [8.006, 1.661, 14.705], [3.982, 1.704, 14.792], [6.009, 9.39, 15.072], [5.986, 3.377, 15.198], [1.948, 9.372, 15.062], [1.988, 3.385, 15.198], [6.023, 5.762, 15.545], [5.971, 11.77, 15.485], [1.94, 5.783, 15.534], [2.002, 11.764, 15.5], [3.986, 9.929, 16.479], [3.987, 3.904, 16.589], [8.0, 9.916, 16.454], [8.002, 3.916, 16.549], [3.984, 6.292, 16.875], [3.988, 0.264, 16.937], [7.994, 6.322, 16.909], [7.998, 0.248, 16.887], [5.971, 8.017, 17.33], [6.009, 1.958, 17.379], [1.996, 8.012, 17.326], [1.964, 1.959, 17.377], [5.993, 4.982, 18.41], [5.998, 10.992, 18.37], [1.976, 4.985, 18.41], [1.973, 10.995, 18.371], [3.987, 9.306, 18.833], [3.987, 3.273, 18.893], [8.002, 9.299, 18.802], [8.001, 3.28, 18.88], [3.991, 6.918, 19.221], [3.992, 0.878, 19.253], [8.003, 6.923, 19.237], [8.006, 0.88, 19.229], [6.002, 8.756, 20.217], [5.998, 2.75, 20.246], [1.979, 8.756, 20.215], [1.983, 2.751, 20.246], [5.995, 6.37, 20.618], [6.004, 0.35, 20.587], [1.988, 6.371, 20.619], [1.981, 0.351, 20.587], [3.99, 10.676, 21.055], [3.99, 4.68, 21.073], [8.003, 10.679, 21.023], [8.002, 4.674, 21.092], [3.99, 7.678, 22.102], [3.989, 1.654, 22.106], [8.002, 7.652, 22.108], [8.003, 1.674, 22.102], [5.977, 9.366, 22.557], [6.031, 3.36, 22.582], [2.01, 9.365, 22.555], [1.957, 3.361, 22.583], [6.006, 5.752, 22.96], [5.994, 11.768, 22.906], [1.982, 5.751, 22.96], [1.993, 11.768, 22.907], [3.996, 9.914, 23.976], [3.997, 3.906, 23.859], [8.01, 9.923, 23.813], [8.011, 3.894, 24.048], [3.993, 6.336, 24.349], [3.995, 0.247, 24.323], [8.008, 6.266, 24.358], [8.007, 0.323, 24.312], [6.018, 7.99, 24.821], [5.978, 1.947, 24.8], [1.968, 7.99, 24.82], [2.011, 1.946, 24.8]]}, "structure_relaxed_in_r2scan": {"lattice_angstrom": [[8.027, 0.0, 0.0], [0.0, 12.04, 0.0], [-2.035, 0.394, 41.34]], "species": ["Nb", "Nb", "Nb", "Nb", "Si", "Si", "Si", "Si", "Pt", "Pt", "Pt", "Pt", "Pt", "Pt", "Pt", "Pt", "Si", "Si", "Si", "Si", "Nb", "Nb", "Ge", "Ge", "Ge", "Ge", "Ge", "Ge", "Ge", "Ge", "Ge", "Ge", "Ge", "Ge", "Ge", "Ge", "Ge", "Ge", "Ge", "Ge", "Ge", "Ge", "Ge", "Ge", "Ge", "Ge", "Ge", "Ge", "Ge", "Ge", "Ge", "Ge", "Ge", "Ge", "Ge", "Ge", "Ge", "Ge", "Ge", "Ge", "Ge", "Ge", "Ge", "Ge", "Ge", "Ge", "Ge", "Ge", "Ge", "Ge", "Ge", "Ge", "Ge", "Ge", "Ge", "Ge", "Ge", "Ge", "Ge", "Ge", "Ge", "Ge", "Ge", "Ge", "Ge", "Ge", "Ge", "Ge", "Ge", "Ge", "Ge", "Ge", "Ge", "Ge", "Ge", "Ge", "Ge", "Ge", "Ge", "Ge", "Ge", "Ge", "Ge", "Ge", "Ge", "Ge", "Ge", "Ge", "Ge", "Ge", "Ge", "Ge", "Ge", "Ge", "Ge", "Ge", "Ge", "Ge", "Ge", "Ge", "Ge", "Ge", "Pt", "Pt", "Pt", "Pt", "Pt", "Pt", "Ge", "Si", "Si", "Si", "Nb", "Nb", "Nb", "Nb", "Nb", "Nb", "Nb", "Nb", "Si", "Si", "Si", "Si", "Pt", "Pt", "Pt", "Pt", "Pt", "Pt", "Pt", "Pt", "Si", "Si", "Si", "Si", "Nb", "Nb", "Nb", "Nb", "Nb", "Nb", "Nb", "Nb", "Si", "Si", "Si", "Si", "Pt", "Pt", "Pt", "Pt", "Pt", "Pt", "Pt", "Pt", "Si", "Si", "Si", "Si", "Nb", "Nb", "Nb", "Nb", "Nb", "Nb", "Nb", "Nb", "Si", "Si", "Si", "Si", "Pt", "Pt", "Pt", "Pt", "Pt", "Pt", "Pt", "Pt", "Si", "Si", "Si", "Si", "Nb", "Nb", "Nb", "Nb"], "cartesian_positions_angstrom": [[0.173, 10.655, -15.594], [3.85, 10.656, -15.594], [4.162, 4.604, -15.487], [7.889, 4.605, -15.488], [6.025, 2.663, -15.098], [2.012, 8.736, -15.131], [6.025, 9.133, -14.911], [2.012, 3.076, -14.837], [2.011, 0.662, -14.644], [6.025, 6.689, -14.647], [2.011, 6.385, -14.633], [6.025, 0.251, -14.626], [4.074, 2.332, -13.696], [7.976, 2.334, -13.697], [4.009, 8.477, -13.697], [8.042, 8.477, -13.698], [4.041, 6.127, -13.348], [8.008, 6.127, -13.348], [4.008, 12.017, -13.305], [8.041, 12.018, -13.306], [6.024, 4.319, -13.052], [2.012, 10.342, -13.087], [4.119, 9.898, -11.612], [7.929, 9.899, -11.613], [4.046, 2.715, -11.291], [8.0, 2.714, -11.291], [4.08, 5.267, -11.1], [7.966, 5.266, -11.1], [2.01, 10.021, -10.136], [6.024, 10.082, -10.068], [2.01, 2.142, -9.98], [6.023, 2.128, -9.928], [2.009, 5.87, -9.895], [6.023, 5.933, -9.776], [2.009, 0.011, -8.686], [2.009, 8.024, -8.661], [6.022, 0.049, -8.608], [6.022, 8.073, -8.584], [2.009, 3.969, -8.358], [6.022, 3.974, -8.326], [0.021, 12.04, -7.184], [3.996, 12.041, -7.184], [3.998, 8.041, -7.165], [0.019, 8.041, -7.165], [8.034, 4.004, -6.981], [4.01, 4.004, -6.981], [4.009, 1.962, -5.665], [4.012, 6.056, -5.672], [4.006, 10.044, -5.715], [0.005, 1.962, -5.665], [0.002, 6.056, -5.672], [0.008, 10.044, -5.715], [6.02, 10.033, -4.257], [6.02, 2.007, -4.257], [6.02, 6.02, -4.257], [2.007, 10.033, -4.257], [2.007, 2.007, -4.257], [2.007, 6.02, -4.257], [6.02, 12.04, -2.838], [6.02, 4.013, -2.838], [6.02, 8.027, -2.838], [2.007, 12.04, -2.838], [2.007, 4.013, -2.838], [2.007, 8.027, -2.838], [0.0, 8.027, -1.419], [0.0, 0.0, -1.419], [0.0, 4.013, -1.419], [4.013, 8.027, -1.419], [4.013, 0.0, -1.419], [4.013, 4.013, -1.419], [0.0, 10.033, 0.0], [0.0, 2.007, 0.0], [0.0, 6.02, 0.0], [4.013, 10.033, 0.0], [4.013, 2.007, 0.0], [4.013, 6.02, 0.0], [2.007, 6.02, 1.419], [2.007, 10.033, 1.419], [2.007, 2.007, 1.419], [6.02, 6.02, 1.419], [6.02, 10.033, 1.419], [6.02, 2.007, 1.419], [2.007, 8.027, 2.838], [2.007, 12.04, 2.838], [2.007, 4.013, 2.838], [6.02, 8.027, 2.838], [6.02, 12.04, 2.838], [6.02, 4.013, 2.838], [4.013, 4.013, 4.257], [4.013, 8.027, 4.257], [4.013, 0.0, 4.257], [8.027, 4.013, 4.257], [8.027, 8.027, 4.257], [8.027, 0.0, 4.257], [4.014, 6.0, 5.596], [4.016, 10.065, 5.715], [4.014, 2.002, 5.802], [8.025, 6.015, 5.553], [8.026, 10.033, 5.678], [8.024, 1.993, 5.795], [1.975, 5.978, 6.908], [6.05, 5.976, 6.914], [1.981, 10.103, 7.135], [6.048, 10.094, 7.142], [1.995, 1.967, 7.319], [6.028, 1.968, 7.327], [2.059, 7.95, 8.292], [5.981, 7.94, 8.307], [1.92, 4.165, 8.544], [6.116, 4.169, 8.557], [1.937, 11.945, 8.832], [6.072, 11.938, 8.834], [4.013, 7.376, 9.652], [4.013, 4.806, 9.652], [0.016, 7.748, 9.568], [4.001, 11.455, 10.13], [0.016, 4.665, 10.133], [8.016, 12.07, 10.518], [3.983, 9.166, 11.279], [8.0, 9.294, 11.384], [8.008, 2.474, 11.396], [3.995, 3.307, 11.543], [0.07, 6.583, 11.792], [4.004, 0.873, 12.09], [1.991, 8.77, 12.802], [5.978, 8.852, 12.798], [1.973, 2.763, 12.877], [6.025, 2.78, 12.881], [5.871, 6.381, 12.978], [2.081, 6.416, 13.112], [1.894, 0.407, 13.076], [6.101, 0.409, 13.076], [8.014, 10.871, 13.443], [3.966, 10.571, 13.588], [8.043, 4.48, 13.538], [3.966, 4.791, 13.735], [7.976, 7.638, 14.624], [3.994, 7.662, 14.71], [8.012, 1.609, 14.744], [3.991, 1.675, 14.828], [6.033, 9.399, 15.079], [5.973, 3.387, 15.145], [1.931, 9.386, 15.075], [2.011, 3.385, 15.155], [6.032, 5.74, 15.524], [5.969, 11.752, 15.466], [1.932, 5.755, 15.523], [2.011, 11.746, 15.475], [3.986, 9.946, 16.49], [3.988, 3.956, 16.559], [8.001, 9.955, 16.479], [8.002, 3.927, 16.5], [3.988, 6.302, 16.914], [3.991, 0.249, 16.961], [7.997, 6.313, 16.921], [8.001, 0.251, 16.925], [5.982, 8.037, 17.323], [5.992, 1.985, 17.349], [1.995, 8.033, 17.316], [1.986, 1.982, 17.353], [6.018, 5.012, 18.414], [5.98, 11.025, 18.398], [1.959, 5.01, 18.424], [1.997, 11.028, 18.399], [3.988, 9.291, 18.834], [3.989, 3.297, 18.867], [8.002, 9.313, 18.802], [8.001, 3.27, 18.834], [3.989, 6.929, 19.233], [3.99, 0.929, 19.263], [8.003, 6.956, 19.232], [8.002, 0.906, 19.236], [6.0, 8.756, 20.23], [5.999, 2.753, 20.25], [1.978, 8.759, 20.23], [1.979, 2.75, 20.252], [5.994, 6.395, 20.634], [5.999, 0.381, 20.612], [1.984, 6.398, 20.636], [1.98, 0.379, 20.613], [3.991, 10.692, 21.058], [3.988, 4.678, 21.067], [8.001, 10.687, 21.021], [8.004, 4.681, 21.065], [3.99, 7.681, 22.154], [3.99, 1.658, 22.125], [8.003, 7.653, 22.12], [8.002, 1.678, 22.156], [5.98, 9.406, 22.539], [6.012, 3.394, 22.571], [1.999, 9.405, 22.539], [1.968, 3.394, 22.572], [5.994, 5.752, 22.961], [5.997, 11.773, 22.924], [1.985, 5.752, 22.963], [1.982, 11.773, 22.924], [3.99, 9.992, 23.975], [3.99, 3.915, 23.928], [8.003, 9.919, 23.859], [8.003, 3.953, 24.032], [3.99, 6.31, 24.399], [3.99, 0.289, 24.356], [8.003, 6.302, 24.376], [8.003, 0.304, 24.371], [5.96, 8.035, 24.772], [6.013, 1.992, 24.776], [2.02, 8.036, 24.772], [1.966, 1.992, 24.776]]}}, {"contact_face": "(011)", "contact_strains_percent": [-3.4, -6.9], "area_angstrom2": 96.6, "formula": "Ge98Nb32Pt34Si32", "electron_barrier_eV": 0.5, "hole_barrier_eV": 0.16, "interface_energy_J_per_m2": 1.32, "rough_electron_barriers_at_the_semiconductors_upper_and_lower_faces_from_the_field_in_its_middle_eV": [0.73, 0.26], "depth_of_the_deepest_atom_whose_bonding_differs_from_the_bulks_angstrom": 4.1, "k_mesh": [4, 2, 1], "largest_force_eV_per_angstrom": 0.098, "relaxation_settled": true, "thickest_mixed_layer_angstrom": 1.2, "contact_atoms": 98, "contact_atoms_over_3.6_angstrom_from_the_semiconductors": 72, "structure_from_the_learned_potential": {"lattice_angstrom": [[8.027, 0.0, 0.0], [0.0, 12.04, 0.0], [2.448, -0.002, 38.393]], "species": ["Pt", "Pt", "Pt", "Pt", "Si", "Si", "Si", "Si", "Si", "Si", "Si", "Si", "Pt", "Pt", "Pt", "Pt", "Nb", "Nb", "Nb", "Nb", "Nb", "Nb", "Nb", "Nb", "Ge", "Ge", "Ge", "Ge", "Ge", "Ge", "Ge", "Ge", "Pt", "Ge", "Ge", "Ge", "Ge", "Ge", "Ge", "Ge", "Ge", "Ge", "Ge", "Ge", "Ge", "Ge", "Ge", "Ge", "Ge", "Ge", "Ge", "Ge", "Ge", "Ge", "Ge", "Ge", "Ge", "Ge", "Ge", "Ge", "Ge", "Ge", "Ge", "Ge", "Ge", "Ge", "Ge", "Ge", "Ge", "Ge", "Ge", "Ge", "Ge", "Ge", "Ge", "Ge", "Ge", "Ge", "Ge", "Ge", "Ge", "Ge", "Ge", "Ge", "Ge", "Ge", "Ge", "Ge", "Ge", "Ge", "Ge", "Ge", "Ge", "Ge", "Ge", "Ge", "Ge", "Ge", "Ge", "Ge", "Ge", "Ge", "Ge", "Ge", "Ge", "Ge", "Ge", "Ge", "Ge", "Ge", "Ge", "Ge", "Ge", "Ge", "Ge", "Ge", "Ge", "Ge", "Ge", "Ge", "Ge", "Ge", "Ge", "Pt", "Pt", "Pt", "Si", "Pt", "Si", "Pt", "Si", "Si", "Si", "Si", "Si", "Si", "Pt", "Pt", "Pt", "Pt", "Nb", "Nb", "Nb", "Nb", "Nb", "Nb", "Nb", "Nb", "Pt", "Pt", "Pt", "Pt", "Si", "Si", "Si", "Si", "Si", "Si", "Si", "Si", "Pt", "Pt", "Pt", "Pt", "Nb", "Nb", "Nb", "Nb", "Nb", "Nb", "Nb", "Nb", "Pt", "Pt", "Pt", "Pt", "Si", "Si", "Si", "Si", "Si", "Si", "Si", "Si", "Pt", "Pt", "Pt", "Pt", "Nb", "Nb", "Nb", "Nb", "Nb", "Nb", "Nb", "Nb"], "cartesian_positions_angstrom": [[0.686, 3.33, -12.778], [4.676, 4.543, -12.776], [4.68, 10.521, -12.744], [0.656, 9.442, -12.689], [4.363, 0.861, -12.635], [0.356, 7.062, -12.609], [4.312, 6.927, -12.586], [0.354, 0.949, -12.596], [6.735, 4.072, -11.613], [2.704, 9.955, -11.585], [2.736, 3.793, -11.568], [6.714, 10.014, -11.543], [6.385, 6.441, -11.496], [2.397, 1.433, -11.446], [6.418, 0.36, -11.442], [2.389, 7.554, -11.328], [4.914, 2.565, -10.625], [0.857, 5.292, -10.648], [4.843, 8.573, -10.477], [0.772, 11.421, -10.351], [4.014, 11.635, -10.04], [7.934, 2.439, -10.083], [3.928, 5.446, -10.044], [7.938, 8.243, -9.906], [2.132, 9.602, -9.146], [6.236, 6.504, -8.974], [6.4, 10.188, -9.0], [2.112, 1.195, -8.876], [6.14, 0.838, -8.834], [1.902, 6.79, -8.786], [1.856, 3.829, -8.611], [5.936, 3.994, -8.602], [4.167, 9.761, -7.908], [4.107, 7.344, -7.72], [4.025, 0.215, -7.334], [0.111, -0.009, -7.41], [8.05, 8.048, -7.238], [3.929, 3.967, -7.13], [7.951, 3.949, -7.065], [4.012, 1.997, -5.673], [4.017, 5.949, -5.674], [4.016, 10.158, -5.564], [0.006, 1.901, -5.716], [-0.012, 6.06, -5.731], [0.013, 10.048, -5.754], [6.02, 10.033, -4.257], [6.02, 2.007, -4.257], [6.02, 6.02, -4.257], [2.007, 10.033, -4.257], [2.007, 2.007, -4.257], [2.007, 6.02, -4.257], [6.02, 12.04, -2.838], [6.02, 4.013, -2.838], [6.02, 8.027, -2.838], [2.007, 12.04, -2.838], [2.007, 4.013, -2.838], [2.007, 8.027, -2.838], [0.0, 8.027, -1.419], [0.0, 0.0, -1.419], [0.0, 4.013, -1.419], [4.013, 8.027, -1.419], [4.013, 0.0, -1.419], [4.013, 4.013, -1.419], [0.0, 10.033, 0.0], [0.0, 2.007, 0.0], [0.0, 6.02, 0.0], [4.013, 10.033, 0.0], [4.013, 2.007, 0.0], [4.013, 6.02, 0.0], [2.007, 6.02, 1.419], [2.007, 10.033, 1.419], [2.007, 2.007, 1.419], [6.02, 6.02, 1.419], [6.02, 10.033, 1.419], [6.02, 2.007, 1.419], [2.007, 8.027, 2.838], [2.007, 12.04, 2.838], [2.007, 4.013, 2.838], [6.02, 8.027, 2.838], [6.02, 12.04, 2.838], [6.02, 4.013, 2.838], [4.013, 4.013, 4.257], [4.013, 8.027, 4.257], [4.013, 0.0, 4.257], [8.027, 4.013, 4.257], [8.027, 8.027, 4.257], [8.027, 0.0, 4.257], [3.997, 6.017, 5.694], [4.013, 10.028, 5.693], [4.019, 2.014, 5.676], [8.032, 6.017, 5.692], [8.022, 10.025, 5.687], [8.016, 2.015, 5.659], [1.99, 2.04, 7.062], [6.03, 2.018, 7.098], [6.015, 5.998, 7.101], [1.999, 9.968, 7.117], [6.021, 10.06, 7.127], [1.997, 6.012, 7.151], [1.978, 0.008, 8.406], [6.029, 8.012, 8.501], [6.006, 4.0, 8.551], [6.031, 0.048, 8.557], [1.966, 3.992, 8.57], [2.007, 7.989, 8.641], [3.917, 0.047, 9.85], [0.082, 0.039, 9.934], [3.993, 3.948, 9.973], [4.106, 7.984, 10.008], [7.984, 4.022, 10.032], [7.951, 8.005, 10.03], [4.123, 10.116, 11.266], [0.007, 10.083, 11.364], [3.845, 1.95, 11.429], [4.186, 5.919, 11.422], [0.026, 2.001, 11.468], [7.97, 6.008, 11.529], [2.126, 9.946, 12.627], [5.921, 1.475, 12.641], [2.124, 6.068, 12.712], [6.043, 10.703, 12.724], [1.942, 2.426, 13.032], [6.034, 5.394, 13.046], [3.142, 8.196, 14.18], [6.022, 3.343, 14.586], [1.986, 4.422, 14.628], [5.503, 7.054, 14.709], [5.86, 9.388, 14.757], [1.593, 0.871, 14.829], [1.871, 10.602, 14.898], [5.628, 0.979, 15.017], [1.483, 6.777, 15.006], [4.019, 3.894, 15.725], [8.003, 3.893, 15.763], [7.891, 9.907, 15.806], [3.946, 10.019, 15.876], [7.552, 7.51, 16.025], [3.632, 0.365, 16.095], [7.687, 1.526, 16.098], [3.684, 6.267, 16.125], [6.097, 5.235, 17.008], [2.053, 8.586, 17.028], [2.098, 2.612, 17.037], [6.083, 11.315, 17.082], [1.168, 5.542, 17.377], [5.192, 2.332, 17.43], [1.134, 11.603, 17.458], [5.164, 8.305, 17.457], [3.637, 10.536, 18.383], [3.65, 4.536, 18.354], [7.664, 9.362, 18.355], [7.67, 3.356, 18.361], [3.299, 6.89, 18.539], [3.314, 0.872, 18.52], [7.324, 6.988, 18.469], [7.31, 1.004, 18.544], [5.682, 9.988, 19.531], [5.685, 3.979, 19.523], [1.661, 9.912, 19.539], [1.672, 3.917, 19.518], [1.312, 7.51, 19.689], [1.337, 1.517, 19.71], [5.362, 6.369, 19.702], [5.335, 0.358, 19.72], [7.816, 11.32, 20.598], [7.823, 5.297, 20.601], [3.8, 8.588, 20.611], [3.806, 2.592, 20.595], [2.912, 5.606, 21.066], [2.904, 11.618, 21.084], [6.921, 8.3, 21.071], [6.923, 2.289, 21.075], [5.382, 10.527, 21.987], [5.386, 4.522, 21.989], [1.374, 9.388, 21.994], [1.382, 3.369, 21.989], [5.056, 6.909, 22.169], [5.05, 0.891, 22.166], [1.036, 6.996, 22.166], [1.041, 0.977, 22.162], [7.415, 10.015, 23.151], [7.434, 3.988, 23.147], [3.408, 9.894, 23.169], [3.421, 3.912, 23.155], [3.083, 7.513, 23.339], [3.076, 1.524, 23.326], [7.089, 6.372, 23.333], [7.099, 0.365, 23.326], [1.54, 11.314, 24.239], [1.558, 5.297, 24.246], [5.546, 8.609, 24.265], [5.566, 2.592, 24.241], [4.652, 5.586, 24.758], [4.648, 11.595, 24.659], [0.619, 8.34, 24.679], [0.646, 2.314, 24.717]]}, "structure_relaxed_in_r2scan": {"lattice_angstrom": [[8.027, 0.0, 0.0], [0.0, 12.04, 0.0], [2.527, -0.193, 38.405]], "species": ["Pt", "Pt", "Pt", "Pt", "Si", "Si", "Si", "Si", "Si", "Si", "Si", "Si", "Pt", "Pt", "Pt", "Pt", "Nb", "Nb", "Nb", "Nb", "Nb", "Nb", "Nb", "Nb", "Ge", "Ge", "Ge", "Ge", "Ge", "Ge", "Ge", "Ge", "Pt", "Ge", "Ge", "Ge", "Ge", "Ge", "Ge", "Ge", "Ge", "Ge", "Ge", "Ge", "Ge", "Ge", "Ge", "Ge", "Ge", "Ge", "Ge", "Ge", "Ge", "Ge", "Ge", "Ge", "Ge", "Ge", "Ge", "Ge", "Ge", "Ge", "Ge", "Ge", "Ge", "Ge", "Ge", "Ge", "Ge", "Ge", "Ge", "Ge", "Ge", "Ge", "Ge", "Ge", "Ge", "Ge", "Ge", "Ge", "Ge", "Ge", "Ge", "Ge", "Ge", "Ge", "Ge", "Ge", "Ge", "Ge", "Ge", "Ge", "Ge", "Ge", "Ge", "Ge", "Ge", "Ge", "Ge", "Ge", "Ge", "Ge", "Ge", "Ge", "Ge", "Ge", "Ge", "Ge", "Ge", "Ge", "Ge", "Ge", "Ge", "Ge", "Ge", "Ge", "Ge", "Ge", "Ge", "Ge", "Ge", "Ge", "Ge", "Pt", "Pt", "Pt", "Si", "Pt", "Si", "Pt", "Si", "Si", "Si", "Si", "Si", "Si", "Pt", "Pt", "Pt", "Pt", "Nb", "Nb", "Nb", "Nb", "Nb", "Nb", "Nb", "Nb", "Pt", "Pt", "Pt", "Pt", "Si", "Si", "Si", "Si", "Si", "Si", "Si", "Si", "Pt", "Pt", "Pt", "Pt", "Nb", "Nb", "Nb", "Nb", "Nb", "Nb", "Nb", "Nb", "Pt", "Pt", "Pt", "Pt", "Si", "Si", "Si", "Si", "Si", "Si", "Si", "Si", "Pt", "Pt", "Pt", "Pt", "Nb", "Nb", "Nb", "Nb", "Nb", "Nb", "Nb", "Nb"], "cartesian_positions_angstrom": [[0.578, 3.493, -12.811], [4.573, 4.692, -12.762], [4.584, 10.727, -12.726], [0.542, 9.668, -12.599], [4.269, 1.042, -12.675], [0.291, 7.287, -12.627], [4.255, 7.05, -12.596], [0.265, 1.129, -12.629], [6.646, 4.223, -11.634], [2.597, 10.154, -11.578], [2.623, 3.928, -11.598], [6.608, 10.268, -11.481], [6.326, 6.588, -11.516], [2.294, 1.578, -11.53], [6.315, 0.593, -11.525], [2.326, 7.732, -11.368], [4.797, 2.766, -10.58], [0.798, 5.439, -10.626], [4.784, 8.766, -10.483], [0.617, 11.661, -10.066], [3.96, 11.75, -10.022], [7.876, 2.61, -10.084], [3.812, 5.602, -10.085], [7.835, 8.424, -9.958], [2.066, 9.799, -9.094], [6.125, 6.675, -8.994], [6.391, 10.255, -8.828], [2.209, 1.449, -9.027], [6.214, 0.944, -8.926], [1.836, 7.021, -8.804], [1.876, 3.937, -8.601], [5.932, 4.184, -8.651], [4.136, 9.864, -7.887], [4.045, 7.47, -7.67], [4.144, 0.289, -7.4], [0.148, -0.114, -7.32], [7.929, 8.0, -7.246], [3.942, 4.039, -7.133], [7.923, 3.907, -7.084], [4.014, 2.024, -5.689], [4.012, 6.008, -5.674], [4.019, 10.178, -5.549], [-0.004, 1.858, -5.729], [-0.014, 6.006, -5.746], [0.01, 10.004, -5.73], [6.02, 10.033, -4.257], [6.02, 2.007, -4.257], [6.02, 6.02, -4.257], [2.007, 10.033, -4.257], [2.007, 2.007, -4.257], [2.007, 6.02, -4.257], [6.02, 12.04, -2.838], [6.02, 4.013, -2.838], [6.02, 8.027, -2.838], [2.007, 12.04, -2.838], [2.007, 4.013, -2.838], [2.007, 8.027, -2.838], [0.0, 8.027, -1.419], [0.0, 0.0, -1.419], [0.0, 4.013, -1.419], [4.013, 8.027, -1.419], [4.013, 0.0, -1.419], [4.013, 4.013, -1.419], [0.0, 10.033, 0.0], [0.0, 2.007, 0.0], [0.0, 6.02, 0.0], [4.013, 10.033, 0.0], [4.013, 2.007, 0.0], [4.013, 6.02, 0.0], [2.007, 6.02, 1.419], [2.007, 10.033, 1.419], [2.007, 2.007, 1.419], [6.02, 6.02, 1.419], [6.02, 10.033, 1.419], [6.02, 2.007, 1.419], [2.007, 8.027, 2.838], [2.007, 12.04, 2.838], [2.007, 4.013, 2.838], [6.02, 8.027, 2.838], [6.02, 12.04, 2.838], [6.02, 4.013, 2.838], [4.013, 4.013, 4.257], [4.013, 8.027, 4.257], [4.013, 0.0, 4.257], [8.027, 4.013, 4.257], [8.027, 8.027, 4.257], [8.027, 0.0, 4.257], [4.001, 6.016, 5.692], [4.02, 10.03, 5.691], [4.028, 2.016, 5.678], [8.039, 6.017, 5.694], [8.026, 10.026, 5.688], [8.026, 2.017, 5.657], [2.001, 2.05, 7.063], [6.045, 2.015, 7.098], [6.019, 5.998, 7.096], [2.008, 9.976, 7.116], [6.027, 10.073, 7.13], [2.008, 6.019, 7.158], [1.995, 0.016, 8.394], [6.033, 8.02, 8.477], [6.026, 4.001, 8.544], [6.052, 0.057, 8.575], [1.985, 3.998, 8.578], [2.022, 8.002, 8.644], [3.928, 0.081, 9.844], [0.117, 0.046, 9.935], [4.02, 3.955, 9.972], [4.128, 8.003, 10.001], [7.997, 4.032, 10.03], [7.948, 8.004, 9.997], [4.124, 10.146, 11.242], [0.032, 10.071, 11.333], [3.872, 1.966, 11.446], [4.215, 5.937, 11.416], [0.059, 2.011, 11.463], [7.978, 6.031, 11.513], [2.136, 9.896, 12.607], [5.969, 1.435, 12.627], [2.136, 6.069, 12.688], [6.063, 10.661, 12.687], [1.957, 2.416, 13.041], [6.053, 5.449, 13.059], [3.13, 8.138, 14.139], [6.056, 3.408, 14.558], [2.006, 4.418, 14.601], [5.474, 7.053, 14.776], [5.887, 9.377, 14.718], [1.581, 0.846, 14.841], [1.892, 10.576, 14.873], [5.63, 1.058, 14.992], [1.455, 6.751, 14.995], [4.043, 3.912, 15.692], [8.036, 3.862, 15.759], [7.898, 9.914, 15.778], [3.971, 10.029, 15.841], [7.57, 7.523, 16.054], [3.674, 0.356, 16.03], [7.679, 1.522, 16.106], [3.622, 6.251, 16.15], [6.106, 5.217, 17.017], [2.07, 8.602, 17.032], [2.135, 2.578, 17.03], [6.09, 11.308, 17.082], [1.13, 5.526, 17.376], [5.17, 2.328, 17.386], [1.121, 11.595, 17.435], [5.118, 8.291, 17.393], [3.623, 10.525, 18.398], [3.645, 4.544, 18.357], [7.635, 9.342, 18.356], [7.661, 3.323, 18.375], [3.29, 6.89, 18.549], [3.309, 0.849, 18.495], [7.308, 6.973, 18.484], [7.305, 0.987, 18.558], [5.664, 10.002, 19.533], [5.688, 3.985, 19.519], [1.646, 9.872, 19.544], [1.675, 3.873, 19.504], [1.301, 7.51, 19.655], [1.344, 1.506, 19.69], [5.345, 6.346, 19.672], [5.317, 0.342, 19.682], [7.822, 11.294, 20.623], [7.845, 5.271, 20.634], [3.806, 8.586, 20.654], [3.833, 2.599, 20.604], [2.879, 5.595, 21.03], [2.866, 11.6, 21.055], [6.886, 8.277, 21.027], [6.89, 2.258, 21.052], [5.358, 10.505, 22.02], [5.378, 4.53, 22.004], [1.345, 9.362, 22.031], [1.37, 3.342, 21.987], [5.052, 6.888, 22.169], [5.025, 0.852, 22.136], [1.027, 6.998, 22.152], [1.018, 0.97, 22.152], [7.387, 9.98, 23.177], [7.433, 4.02, 23.142], [3.389, 9.834, 23.204], [3.408, 3.89, 23.143], [3.075, 7.485, 23.302], [3.064, 1.52, 23.29], [7.095, 6.375, 23.319], [7.073, 0.312, 23.285], [1.541, 11.294, 24.263], [1.565, 5.281, 24.273], [5.546, 8.588, 24.334], [5.579, 2.586, 24.228], [4.614, 5.589, 24.735], [4.612, 11.576, 24.606], [0.616, 8.33, 24.72], [0.595, 2.292, 24.633]]}}], "notes_on_the_results": {"notes": ["the chemical potentials given are in the middle of the range that the two crystals allow; the search could add or remove atoms at those, as if from a reservoir, and the interface energy includes what that gained; had the two crystals been their only source, with pure elements left over, the same cells would give about 1.7 J/m², or less if those elements reacted in turn", "at electron barriers under 0.28 eV the Fermi level is inside r²SCAN's own conduction band, whose electrons may hold the barrier up", "at hole barriers under 0.02 eV the Fermi level is inside r²SCAN's own valence band, whose holes may hold the barrier up"]}, "run_times": ["structure search with the learned potential PET-MAD, 2 runs (196 to 208 atoms): 791 to 1,009 s each on 16 vCPUs (AMD EPYC, Intel Xeon).", "r²SCAN relaxation in our DFT code (208 atoms): 183 s on 60 vCPUs (AMD EPYC).", "r²SCAN single point in our DFT code (208 atoms): 440 s on 60 vCPUs (AMD EPYC).", "r²SCAN relaxation in our DFT code (196 atoms): 732 s on 16 vCPUs (AMD EPYC).", "r²SCAN single point in our DFT code (196 atoms): 156 s on 60 vCPUs (AMD EPYC)."]}